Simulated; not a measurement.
{"formula": "La2Rh2H5", "space_group": "Imma", "property": "relaxed structure and formation energy", "method": {"name": "r²SCAN", "program": "dft", "known_error": "On compounds other than oxides and halides in our tests, it missed measured formation enthalpies by 0.06 eV per atom and volumes by 1.6% on average. Its competing phases and elements may have used any of our builds. Put on one zero, their energies agreed within 0.13 meV per atom in nine of ten, but about one magnetic run in fifty ended in another state."}, "notes": ["A learned potential took the relaxation's first steps, and DFT finished it. No distortion of lower symmetry was looked for, except any that an order of spins or orbitals brings, so the crystal may be unstable against one.", "The hull is built from a list of measured and predicted phases of these elements, in the same method. Most of those were relaxed by a learned potential and then loosely by DFT, which in a few left the potential's cell as it was.", "In our tests the cohesive energies of 22 transition metals missed by 0.4 eV per atom on average, and a compound carries its elements' errors in proportion.", "The states at the Fermi level are averaged over about 0.1 eV.", "The formation energy leaves out zero-point energy, which matters with so much hydrogen.", "A label such as Rh1 counts that element's sites, in the structure's order.", "The formation energy is relative to double hcp La, fcc Rh and H₂ molecules.", "Our list of phases has no other structure of this formula, so none was compared."], "structure": {"cell": {"a": 5.355, "b": 15.054, "c": 5.312}, "sites": [["La", "8h", 0, 0.1285, 0.5027], ["Rh", "4a", 0, 0, 0], ["Rh", "4e", 0, 0.25, 0.9972], ["H", "4c", 0.25, 0.25, 0.25], ["H", "8g", 0.25, 0.501, 0.25], ["H", "8h", 0, 0.1272, 0.9951]], "relaxed_in": "r²SCAN", "before_relaxation": {"source": "a calculated one from the Alexandria database", "space_group": "Imma", "cell": {"a": 5.331, "b": 15.124, "c": 5.301}, "sites": [["La", "8h", 0, 0.1297, 0.4987], ["Rh", "4a", 0, 0, 0], ["Rh", "4e", 0, 0.25, 0.9788], ["H", "4c", 0.25, 0.25, 0.25], ["H", "8g", 0.25, 0.5017, 0.25], ["H", "8h", 0, 0.1268, 0.9899]]}}, "values": {"formation_energy_eV_per_atom": -0.626, "energy_above_hull_meV_per_atom": 27, "cohesive_energy_eV_per_atom": 4.01, "band_gap_eV": 0.0, "states_at_fermi_level_per_eV_per_atom": 0.34, "unenhanced_sommerfeld_coefficient_mJ_per_K2_per_mol_of_atoms": 0.8, "density_g_per_cm3": 7.58, "volume_Å3_per_atom": 11.9, "magnetic_order": "none", "dimensions_of_bonding": 3, "is_polar": false, "nearest_neighbours_Å": {"Rh–H": 1.85, "La–H": 2.62}, "neighbours": {"La": "10 H at 2.62 to 2.72 Å, 8 Rh at 3.20 to 3.30 Å and 6 La at 3.66 to 3.87 Å", "Rh1": "6 H (4 at 1.89 and 2 at 1.91 Å) and 8 La (2 at 3.27 and 6 at 3.30 Å) [RhH₆ octahedron]", "Rh2": "4 H (2 at 1.85 and 2 at 1.90 Å) and 8 La (2 at 3.20, 4 at 3.24 and 2 at 3.25 Å)", "H1": "2 Rh at 1.90 Å (180° apart) and 4 La at 2.63 Å", "H2": "2 Rh at 1.89 Å (179° apart) and 4 La (2 at 2.68 and 2 at 2.72 Å)", "H3": "2 Rh at 1.85 and 1.91 Å (179° apart) and 4 La (1 at 2.62, 2 at 2.68 and 1 at 2.70 Å)"}, "shortest_distances_of_other_pairs_Å": {"Rh–Rh": 3.75}, "lowest_mixture_of_other_formulas": [{"formula": "LaRhH4", "space_group": "Cmcm", "share_of_atoms": 0.606, "formation_energy_eV_per_atom": -0.609, "structure_is_from": "Alexandria"}, {"formula": "La2H5", "space_group": "I4_1/amd", "share_of_atoms": 0.212, "formation_energy_eV_per_atom": -0.716, "structure_is_from": "the Materials Project"}, {"formula": "LaRh2", "space_group": "Fd-3m", "share_of_atoms": 0.182, "formation_energy_eV_per_atom": -0.731, "structure_is_from": "the Materials Project"}], "energy_above_that_mixture_meV_per_atom": 27}, "notes_on_the_results": {"notes": ["Through its 10 H, La shares faces with 5 La and 5 Rh, edges with 1 La and 2 Rh, and corners with 10 La and 1 Rh. Through its 6 H, Rh1 shares faces with 8 La, and corners with 6 Rh (Rh–H–Rh 179°). Through its 4 H, Rh2 shares faces with 2 La, edges with 4 La, and corners with 2 La and 4 Rh (Rh–H–Rh 179 to 180°).", "No lower state came from starting with parallel or opposed spins."]}, "run_times": {"relaxation_and_ground_state": ["The learned potential PET-MAD, first guess at the structure, which DFT may not use (18 atoms): 10 s on 4 vCPUs (Intel Xeon).", "r²SCAN single point, 4 runs (18 atoms): from 9 s (160 k-points, light settings) to 31 s (72 k-points, spin-polarised) on 4 vCPUs (Intel Xeon), summing to 66 s.", "r²SCAN single point, 9 runs: from 8 s (18 atoms, 147 k-points, spin-polarised, light settings) to 35 s (36 atoms, 128 k-points, spin-polarised, light settings) on 16 vCPUs (Intel Xeon), summing to 2.5 min.", "r²SCAN relaxation, 2 runs (18 atoms): 12 s (200 k-points, 7 steps) and 14 s (400 k-points, 4 steps) on 16 vCPUs (Intel Xeon).", "r²SCAN single point with band energies (18 atoms, 240 k-points, bands at 184 k-points): 15 s on 16 vCPUs (Intel Xeon).", "Together these used 56 vCPU-minutes."]}}